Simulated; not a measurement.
{"formula": "CdTe", "space_group": "F-43m", "property": "point defect", "of": {"defect": "In on Cd's site"}, "method": {"name": "r²SCAN+rVV10 supercell at one k-point, searched from several starting structures in PBEsol, corrected for its size, and set against HSE06's band edges, with the energies of the states that are stable or nearly so from a larger supercell of 128 atoms", "program": "VASP 6.6.1, with our DFT code for the band edges and the permittivity, and pydefect 0.10.1 for the correction", "known_error": "Twenty donors' levels were 0.15 eV from measured ones on average, but the seven deeper than 0.1 eV were 0.4 off and the worst 1.4; formation energies were 0.5 eV off for Schottky and Frenkel pairs, nearly all in halides, and a like calculation of neutral oxygen vacancies was 0.8 eV off; those tests had no larger supercell."}, "notes": ["Charges from +1 to −1 were calculated, in a supercell of 54 atoms whose images lie 13.8 Å apart. There, at one mean-value k-point, away from Γ, VASP relaxed ten defect structures with PBEsol, and then, with r²SCAN+rVV10, the best at each charge that the defect held. A relaxation stops, often at its first step in the second functional, once it is predicted to gain under 4 meV more in the first or 8 meV in the second, and that gain is counted. One that runs out of steps may have up to 50 meV left. The size correction (after Kumagai and Oba) uses a static permittivity of 10.5.", "A DX centre isn't ruled out, since the search has missed that deep state of charge −1 in other such donors. Only the nearest neighbours are listed, so longer bonds may be left out.", "The remaining notes are on the crystal's structure and ground state.", "Without spin–orbit coupling, a narrow gap in r²SCAN+rVV10 of a compound of Sb, Te, Hg or Tl can be too wide as well as too narrow.", "With spin–orbit coupling a gap in r²SCAN+rVV10 is usually too narrow, so it needn't be nearer the real one than the gap without."], "structure": {"cell": {"a": 6.52}, "sites": [["Cd", "4a", 0, 0, 0], ["Te", "4c", 0.25, 0.25, 0.25]], "relaxed_in": "r²SCAN+rVV10", "starting_structure": "a measured one from the Crystallography Open Database"}, "values": {"host_band_gap_eV": 1.57, "stable_charges": [1, 0], "transition_levels": [{"charges": "+1/0", "above_valence_band_eV": 1.56, "below_conduction_band_eV": 0.01, "kind": "shallow donor"}], "formation_energy_with_fermi_level_at_valence_band_top_eV": {"+1": -0.79, "0": 0.77, "-1": 2.61}, "formation_energy_with_fermi_level_in_mid_gap_eV": -0.01, "growth_for_these_energies": {"favours_the_defect": "most", "chemical_potentials_from_elements_at_0_K_eV": {"In": -0.01, "Cd": -0.16}, "in_equilibrium_with": ["solid InTe (structure by analogy)"]}}, "measured": ["Measured on CdTe (F-43m): defect level below the conduction band 14 meV (for In, donor, Cd site).", "Measured on CdTe (F-43m): defect level below the conduction band 14 meV (for In, donor).", "Measured on CdTe (F-43m): defect level below the conduction band 14.08 meV (for In, donor, Cd site, photoluminescence).", "Measured on CdTe (F-43m): defect level below the conduction band 14 meV (for In, shallow donor)."], "ground_state": {"method": "r²SCAN+rVV10", "program": "our DFT code", "energy_above_hull_meV_per_atom": 0, "magnetic_order": "none"}, "notes_on_the_results": {"notes": ["Aligned by the mean electrostatic potential, HSE06's valence-band top lies 0.22 eV below r²SCAN+rVV10's, and its conduction-band bottom 0.19 eV above r²SCAN+rVV10's, whose gap is 1.17 eV with the supercell's settings. These values leave out spin–orbit coupling, which narrows the ground state's gap by 0.26 eV. Unless it is said below, a deep level stays put while those edges move, so its depth changes by that edge's shift.", "With r²SCAN+rVV10, VASP also relaxed the states that are stable or nearly so in a larger supercell, of 128 atoms whose images lie 18.4 Å apart, and corrected them likewise. That changed their energies by 0.00 eV at +1, −0.02 eV at 0 and +0.05 eV at −1. The results include those changes, while the structures and any other state's energy are the first cell's. Counting from the valence-band top, the first cell alone gave (+1/0) shallow, about 0.013 eV from the conduction-band bottom by a hydrogen-like model.", "The level (+1/0) is shallow: no deeper state of its electron was found by a search that began in PBEsol, and a hydrogen-like model with a calculated band mass of 0.11 free-electron masses binds it by roughly 0.013 eV. No negative state was found to be stable in the gap (though the crossing (+1/−1) lies only 0.13 eV inside the conduction band).", "At a charge of +1, it has 4 Te at 2.84 Å, where Cd had 4 Te at 2.82 Å.", "At a charge of −1 it or the atoms near it can rearrange, but the best such structure that was found misses being stable by 0.27 eV where it comes nearest: it has 4 Te at 3.03 to 3.69 Å and 3 Cd at 3.29 to 3.33 Å, where Cd had 4 Te at 2.82 Å, and lies 2.0 Å off the site.", "With the Fermi level less than 0.79 eV above the valence-band top its energy is below zero, so it would form until it had pushed the Fermi level back."]}, "run_times": {"this_property": ["Our DFT code, r²SCAN single point, 2 runs (2 atoms): 2 s (5×5×5 k-mesh) and 3 s (8×8×8 k-mesh) on 4 vCPUs (Intel Xeon 6975P-C).", "Our DFT code, r²SCAN single point with band energies, 3 runs (2 atoms): from 3 s (7×7×7 k-mesh, bands at 4 k-points) to 5 s (5×5×5 k-mesh, bands at 2 k-points) on 4 vCPUs, summing to 12 s.", "Our DFT code, HSE06 single point (2 atoms, 6×6×6 k-mesh): 4 s on 16 vCPUs (AMD EPYC).", "Our DFT code, r²SCAN DFPT Γ-point phonons, permittivity and Born charges with their ground state (2 atoms, 7×7×7 k-mesh, 10×10×10 k-mesh for the density and further k-points of its own for the field's response): 36 s on 4 vCPUs (AMD EPYC).", "pydefect, finite-size charge corrections, 15 runs: 2 s each on 4 vCPUs, summing to 30 s.", "Its runs, timed or not, include those on the perfect crystal, and any on an element, but not those behind its hull of competing phases."]}}